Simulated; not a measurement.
{"formula": "Ni2Pd13", "space_group": "P-1", "property": "magnetic ground state among collinear orders", "method": {"name": "r²SCAN", "program": "dft", "known_error": "On metals of V to Ni other than oxides and halides in our tests, it told rightly whether a magnet has a net moment or is an antiferromagnet in 82 of 96, made strong magnets' net moments 14% too large on average, and gave moments to 13 of 22 that have no magnetic order. Its competing phases and elements may have used one too. Put on one zero, their energies agreed within 0.13 meV per atom in nine of ten, but about one magnetic run in fifty ended in another state."}, "notes": ["The moments are spins alone, and a site's is that within a sphere whose radius is about 0.4 of its atom's shortest bond.", "A label such as Pd1 counts that element's sites, in the structure's order.", "Moments that are too large can reverse the polarisation's sign, as they do in iron.", "In our tests r²SCAN made most magnetic metals' net moments too large, a few by over half. A weak moment can be several times too large, and even a large one may not be real."], "caution": "Some of these results are doubtful; see the notes after them.", "values": {"magnetic_order": "ferromagnetic", "kind_of_order_is_decided_in_this_method": true, "net_moment_μB_per_formula_unit": 6.7, "magnetisation_T": 0.36, "site_moments_μB": {"Ni": 1.26, "Pd1": 0.33, "Pd2": 0.34, "Pd3": 0.36, "Pd4": 0.35, "Pd5": 0.35, "Pd6": 0.36, "Pd7": 0.35}, "spin_polarisation_at_fermi_level_percent": -72, "list_of_orders": [{"order": "parallel spins", "energy_meV_per_magnetic_atom": 0}, {"order": "spins opposed in none of the Ni–Ni pairs at 2.76 Å, half at 4.71 Å, half at 4.74 Å and none at 5.49 Å", "energy_meV_per_magnetic_atom": 64}, {"order": "spins opposed in none of the Ni–Ni pairs at 2.76 Å, none at 4.71 Å, none at 4.74 Å and all at 5.49 Å", "energy_meV_per_magnetic_atom": 66}, {"order": "spins opposed in none of the Ni–Ni pairs at 2.76 Å, all at 4.71 Å, none at 4.74 Å and none at 5.49 Å", "energy_meV_per_magnetic_atom": 68}, {"order": "spins opposed in all of the Ni–Ni pairs at 2.76 Å, none at 4.71 Å, 1/3 at 4.74 Å and all at 5.49 Å", "energy_meV_per_magnetic_atom": 93}]}, "structure": {"cell": {"a": 4.743, "b": 6.704, "c": 7.263, "alpha": 71.64, "beta": 84.21, "gamma": 89.49}, "sites": [["Ni", "2i", 0.0674, 0.1341, 0.6001], ["Pd", "1a", 0, 0, 0], ["Pd", "2i", 0.1373, 0.2579, 0.2095], ["Pd", "2i", 0.1977, 0.4002, 0.7994], ["Pd", "2i", 0.2632, 0.533, 0.4018], ["Pd", "2i", 0.3337, 0.6673, 0.999], ["Pd", "2i", 0.3828, 0.8089, 0.5944], ["Pd", "2i", 0.473, 0.9304, 0.2042]], "relaxed_in": "r²SCAN", "starting_structure": "a calculated one from the Alexandria database"}, "ground_state": {"method": "r²SCAN", "program": "dft", "energy_above_hull_meV_per_atom": 12}, "notes_on_the_results": {"notes": ["By their coarse meshes of k-points, the list's energies can be several meV off.", "The polarisation is averaged over about 0.1 eV, and is negative since it favours the minority spin.", "This is the lowest state found from 19 collinear starts. The list's distances and energies, per Ni, are from rougher runs with fewer k-points, on the structure relaxed from parallel spins. With the two compared states relaxed and with the full k-points, the best other state of short period lies 68 meV per Ni higher. An order that turns over less often, as with two layers up and two down, lies closer to parallel spins, at +64 meV per Ni in the rougher runs, but isn't counted as the best other state. The list leaves out further states, from +78 up."]}}